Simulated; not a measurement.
{"material": "amorphous SiO₂/largely crystalline HfO₂ with an oxide layer of 75% Zr and 25% Ta", "family": "dipole layers between amorphous silica and largely crystalline hafnia", "design": {"dopant": "Zr", "codopant": "Ta", "share": 25}, "added_cations_1e14_per_cm2": {"Ta": 1.81, "Zr": 5.44}, "method": "Learned potentials made this structure. NEP89 quenched the two films, and PET-MAD relaxed them, and then, with every mass set to 25 u, melted the middle of the stack at 5000 K, held it at 3200 K for 4.5 ps, cooled it to 1400 K in 9 ps and then to 100 K, and relaxed it. r²SCAN at 500 eV (PAW, Γ point, dipole correction) then relaxed it for up to 12 steps, towards 0.12 eV/Å. Atoms tagged 0 stayed where the potentials put them, and those tagged 2 moved as one body. The undoped stacks' and crystalline oxides' values were calculated beforehand in the DFT code, with the same PAW files. A threshold shift is the vacuum step of a blank, which is the same stack with a layer of HfO₂, less this stack's.", "check_against_measurements": "This method missed its check: for six elements, differences between mean shifts were 0.32 V off, where 0.25 was allowed and predicting no change gives 0.44. That supports a large change's direction, and not its size. The other quantities are unchecked. No measured shift was compared for Zr.", "limits": "There is no silicon channel, gate metal or fixed charge, and the layer was put at the interface by hand. The potentials have no explicit long-range electrostatics. PET-MAD's energies favour large dipoles more than r²SCAN's do, so it probably exaggerates differences between layers. The slab's free faces can set its gap. The melt's height is fixed by an assumed volume for each oxide, which the added thickness mostly repeats.", "note": "This is one small glass. Its step scatters from glass to glass by 0.6 to 1.2 V, depending on the layer, so only the mean of many is a prediction. A state's shares are as the DFT code divides it among the atoms, and another division would give other shares.", "zero_of_the_shifts": "The blank only adds HfO₂ to HfO₂, which should shift nothing, yet its vacuum step lies 0.26 ± 0.05 V from that of the stack with no layer, for an unknown cause. So the zero of these shifts is unsure by about that much, and those from the blank were mostly more negative than the measured ones. This layer's mean shift is negative from the blank and positive from the stack with no layer, so the calculation doesn't show which way it moves a threshold.", "threshold_shift_of_all_cells_V": {"mean": -0.126, "standard_error": 0.059, "cells": 127, "mean_from_the_stack_with_no_layer": 0.139}, "r2SCAN": {"vacuum_step_hafnia_less_silica_eV": -2.093, "slab_gap_eV": 3.994, "highest_filled_state_shares": {"O": 0.95, "Si": 0.01, "Hf": 0.01, "Zr": 0.03, "Ta": 0.0}, "lowest_empty_state_shares": {"O": 0.38, "Si": 0.0, "Hf": 0.15, "Zr": 0.08, "Ta": 0.39}, "threshold_shift_V": 0.268, "largest_force_left_eV_per_angstrom": 0.115, "dopants": {"Ta": {"effective_coordination_number": 4.6, "oxygen_bond_angstrom": 1.914, "share_of_its_oxygens_on_Si": 0.0, "share_of_its_oxygens_on_Hf": 0.7}, "Zr": {"effective_coordination_number": 5.14, "oxygen_bond_angstrom": 2.063, "share_of_its_oxygens_on_Si": 0.31, "share_of_its_oxygens_on_Hf": 0.5}}, "Si_O_Si_bridges": 44, "oxygens_on_one_Si": 8, "O_O_bonds": 0}, "structure_from_the_learned_potentials": {"cell_angstrom": [10.5, 10.5, 29.0], "elements": "O Si O O O O O O Si Si O O O Si O O O Si O O Si O O O Si Si O Si Si Si Si O O O O O O Si Si O Si O Si O O O O O Si Si O O O Si O O O Si O O Si O Si O O Si Si O O O O O Hf O O O Hf O O O O O O O O O Hf O Hf O O O O O O O Hf O O O O O Hf O Hf O O O Hf O Hf Hf Hf O O O Hf O Hf Hf O O O Hf Hf O Hf O Hf O O Hf O O O Hf O Hf Hf Hf O Hf O O O Zr O Ta Ta Zr O O Zr O O O O O Zr Zr O O O Zr O O O O O", "tags": "1100001100011111010100011011000110001000100101011100010010010101011010002121112222112222121221221112211112122222121211112112212221221111121221111111111111111111111111111", "positions_angstrom": [[9.737, 3.791, 11.994], [0.822, 1.07, 9.201], [7.84, 9.416, 5.538], [8.157, 5.403, 7.328], [1.144, 0.239, 5.785], [3.814, 4.537, 5.526], [6.823, 8.917, 10.152], [6.623, 0.934, 9.629], [5.002, 1.686, 6.06], [2.759, 5.348, 6.488], [5.724, 2.92, 5.315], [4.404, 10.019, 9.786], [6.056, 7.298, 12.007], [3.138, 10.033, 10.825], [7.619, 5.315, 11.347], [8.132, 0.633, 14.941], [7.448, 3.324, 8.836], [9.204, 5.061, 11.183], [1.737, 1.59, 7.907], [1.185, 8.119, 19.543], [8.158, 5.497, 5.7], [0.932, 2.723, 5.587], [3.029, 6.828, 5.907], [9.442, 4.947, 9.599], [9.909, 7.951, 11.556], [9.995, 9.21, 8.59], [9.961, 8.523, 10.046], [9.979, 2.183, 11.797], [6.322, 9.556, 6.104], [4.019, 7.942, 6.522], [8.679, 4.283, 8.378], [5.473, 5.848, 9.8], [10.021, 6.349, 11.646], [1.177, 5.092, 6.387], [6.14, 9.698, 7.722], [0.122, 8.522, 5.542], [8.493, 1.511, 11.951], [4.744, 5.787, 8.384], [5.435, 4.437, 5.769], [9.903, 0.354, 8.64], [6.113, 5.862, 11.292], [5.652, 0.36, 5.444], [0.051, 3.935, 6.165], [5.242, 4.813, 12.13], [9.838, 3.474, 7.56], [5.155, 3.063, 10.044], [8.956, 8.503, 7.578], [1.826, 0.076, 10.022], [2.199, 7.85, 12.613], [6.168, 2.341, 8.985], [4.578, 7.365, 7.959], [5.369, 8.294, 5.69], [9.338, 4.465, 5.211], [6.944, 8.629, 11.746], [8.583, 6.984, 5.3], [2.973, 9.179, 6.432], [0.219, 2.075, 10.333], [1.333, 9.26, 6.389], [5.412, 1.902, 7.606], [0.324, 1.554, 13.014], [9.041, 8.372, 5.956], [0.053, 10.389, 15.84], [1.845, 1.586, 6.287], [0.646, 8.402, 12.492], [5.596, 4.886, 7.331], [4.836, 3.321, 11.614], [5.952, 9.988, 9.301], [3.397, 1.702, 5.878], [2.431, 6.266, 12.842], [3.217, 5.222, 8.071], [0.969, 8.95, 7.945], [6.674, 5.241, 5.07], [6.358, 7.816, 23.503], [3.377, 0.414, 12.16], [10.314, 6.077, 23.877], [6.722, 6.959, 18.734], [2.451, 2.355, 18.347], [9.083, 2.606, 20.302], [2.256, 9.574, 23.924], [5.061, 9.565, 23.873], [2.575, 4.318, 22.1], [10.355, 4.329, 21.913], [9.056, 6.234, 16.45], [9.704, 3.356, 15.239], [2.257, 6.068, 23.918], [7.83, 0.819, 22.112], [6.356, 0.816, 23.5], [7.502, 9.57, 23.93], [10.254, 4.7, 16.532], [10.361, 0.82, 21.916], [3.645, 9.603, 16.704], [10.307, 2.581, 23.867], [2.58, 0.818, 22.109], [9.245, 6.1, 20.258], [5.111, 7.81, 21.915], [7.833, 7.823, 22.119], [8.627, 10.346, 16.687], [1.444, 5.549, 15.74], [3.807, 2.463, 20.237], [5.104, 4.315, 21.907], [2.25, 2.572, 23.919], [6.234, 9.602, 19.546], [10.269, 1.026, 19.756], [9.31, 9.724, 20.269], [2.515, 6.141, 17.468], [10.363, 7.834, 21.924], [1.244, 2.801, 16.886], [7.827, 4.324, 22.107], [3.695, 6.067, 22.39], [7.498, 2.57, 23.918], [8.945, 6.073, 22.403], [1.107, 4.322, 23.496], [2.538, 9.162, 18.621], [5.11, 0.812, 21.912], [1.046, 2.746, 19.738], [5.06, 6.061, 23.869], [5.269, 7.82, 19.772], [5.205, 0.84, 14.883], [9.793, 7.932, 19.583], [7.473, 7.254, 16.961], [5.056, 2.568, 23.866], [9.063, 4.029, 18.129], [5.91, 4.398, 17.964], [1.113, 7.823, 23.507], [1.107, 0.822, 23.501], [9.177, 1.228, 18.033], [3.696, 9.569, 22.395], [7.503, 6.066, 23.928], [8.94, 2.574, 22.393], [4.305, 6.0, 20.336], [10.312, 9.581, 23.888], [3.691, 2.569, 22.389], [6.345, 2.548, 19.669], [6.951, 3.183, 16.063], [3.787, 9.592, 20.197], [10.215, 4.327, 19.776], [6.774, 0.855, 17.483], [6.353, 4.317, 23.495], [5.301, 0.794, 19.79], [8.949, 9.573, 22.407], [2.581, 7.821, 22.112], [4.838, 4.17, 19.706], [6.518, 6.071, 15.575], [8.964, 8.578, 17.757], [0.802, 5.375, 18.376], [7.125, 1.031, 13.276], [3.313, 3.192, 12.086], [5.625, 4.537, 16.011], [5.314, 0.013, 16.497], [1.887, 9.429, 15.506], [3.828, 7.538, 18.387], [6.404, 9.837, 12.642], [3.561, 1.8, 13.582], [5.586, 2.231, 12.596], [3.282, 4.259, 18.374], [1.493, 0.426, 18.711], [4.273, 1.134, 17.993], [1.687, 8.028, 16.995], [2.829, 4.957, 14.316], [7.494, 2.772, 17.977], [2.941, 8.473, 11.308], [2.677, 8.517, 14.015], [6.668, 9.098, 16.324], [0.513, 1.902, 14.989], [2.404, 0.804, 14.988], [1.992, 3.204, 14.256], [3.911, 5.677, 16.087], [4.531, 3.686, 14.679], [8.49, 8.407, 12.178]]}, "structure_after_r2SCAN": {"cell_angstrom": [10.5, 10.5, 29.0], "elements": "O Si O O O O O O Si Si O O O Si O O O Si O O Si O O O Si Si O Si Si Si Si O O O O O O Si Si O Si O Si O O O O O Si Si O O O Si O O O Si O O Si O Si O O Si Si O O O O O Hf O O O Hf O O O O O O O O O Hf O Hf O O O O O O O Hf O O O O O Hf O Hf O O O Hf O Hf Hf Hf O O O Hf O Hf Hf O O O Hf Hf O Hf O Hf O O Hf O O O Hf O Hf Hf Hf O Hf O O O Zr O Ta Ta Zr O O Zr O O O O O Zr Zr O O O Zr O O O O O", "tags": "1100001100011111010100011011000110001000100101011100010010010101011010002121112222112222121221221112211112122222121211112112212221221111121221111111111111111111111111111", "positions_angstrom": [[9.754, 3.844, 11.95], [0.79, 1.11, 9.165], [7.84, 9.416, 5.538], [8.157, 5.403, 7.328], [1.144, 0.239, 5.785], [3.814, 4.537, 5.526], [6.783, 8.951, 10.13], [6.53, 0.977, 9.669], [5.002, 1.686, 6.06], [2.759, 5.348, 6.488], [5.724, 2.92, 5.315], [4.344, 10.033, 9.691], [6.086, 7.317, 12.005], [3.085, 10.039, 10.724], [7.539, 5.22, 11.4], [7.982, 0.854, 14.704], [7.448, 3.324, 8.836], [9.138, 5.104, 11.187], [1.737, 1.59, 7.907], [0.877, 8.224, 19.189], [8.158, 5.497, 5.7], [0.932, 2.723, 5.587], [3.029, 6.828, 5.907], [9.382, 5.013, 9.602], [9.839, 8.034, 11.58], [9.995, 9.21, 8.59], [9.942, 8.544, 10.056], [9.891, 2.245, 11.644], [6.322, 9.556, 6.104], [4.019, 7.942, 6.522], [8.679, 4.283, 8.378], [5.53, 5.898, 9.765], [9.863, 6.433, 11.696], [1.177, 5.092, 6.387], [6.14, 9.698, 7.722], [0.122, 8.522, 5.542], [8.365, 1.656, 11.72], [4.744, 5.787, 8.384], [5.435, 4.437, 5.769], [9.903, 0.354, 8.64], [6.08, 5.882, 11.281], [5.652, 0.36, 5.444], [0.051, 3.935, 6.165], [5.07, 4.898, 12.047], [9.838, 3.474, 7.56], [5.076, 3.175, 9.928], [8.956, 8.503, 7.578], [1.752, 0.115, 10.01], [2.156, 7.842, 12.462], [6.138, 2.382, 8.972], [4.578, 7.365, 7.959], [5.369, 8.294, 5.69], [9.338, 4.465, 5.211], [6.895, 8.692, 11.723], [8.583, 6.984, 5.3], [2.973, 9.179, 6.432], [0.171, 2.185, 10.209], [1.333, 9.26, 6.389], [5.412, 1.902, 7.606], [0.174, 1.477, 12.818], [9.041, 8.372, 5.956], [-0.208, 10.401, 15.586], [1.845, 1.586, 6.287], [0.602, 8.469, 12.516], [5.596, 4.886, 7.331], [4.676, 3.418, 11.48], [5.911, 10.021, 9.279], [3.397, 1.702, 5.878], [2.253, 6.24, 12.558], [3.217, 5.222, 8.071], [0.969, 8.95, 7.945], [6.674, 5.241, 5.07], [6.016, 7.934, 23.171], [3.337, 0.399, 12.064], [9.972, 6.196, 23.544], [6.412, 7.047, 18.394], [2.139, 2.44, 18.071], [8.738, 2.721, 19.953], [1.914, 9.692, 23.591], [4.719, 9.683, 23.54], [2.232, 4.436, 21.767], [10.013, 4.448, 21.581], [8.787, 6.336, 16.089], [9.484, 3.454, 14.868], [1.914, 6.186, 23.585], [7.488, 0.938, 21.78], [6.014, 0.935, 23.167], [7.16, 9.688, 23.597], [9.965, 4.791, 16.18], [10.019, 0.939, 21.584], [3.357, 9.682, 16.406], [9.964, 2.699, 23.535], [2.238, 0.937, 21.776], [8.921, 6.207, 19.933], [4.769, 7.929, 21.582], [7.491, 7.942, 21.786], [8.387, 10.418, 16.39], [1.182, 5.623, 15.428], [3.478, 2.565, 19.923], [4.762, 4.434, 21.575], [1.908, 2.691, 23.586], [5.899, 9.695, 19.19], [9.96, 1.139, 19.444], [8.986, 9.844, 19.95], [2.226, 6.223, 17.148], [10.021, 7.953, 21.591], [0.928, 2.875, 16.617], [7.485, 4.443, 21.774], [3.352, 6.186, 22.058], [7.155, 2.688, 23.586], [8.603, 6.192, 22.07], [0.764, 4.44, 23.164], [2.234, 9.279, 18.275], [4.768, 0.93, 21.58], [0.721, 2.858, 19.443], [4.717, 6.179, 23.536], [4.954, 7.908, 19.436], [4.975, 0.926, 14.667], [9.492, 8.043, 19.286], [7.21, 7.35, 16.631], [4.713, 2.687, 23.533], [8.784, 4.13, 17.78], [5.607, 4.458, 17.671], [0.77, 7.942, 23.174], [0.765, 0.94, 23.169], [8.903, 1.325, 17.712], [3.354, 9.687, 22.063], [7.16, 6.185, 23.595], [8.598, 2.692, 22.061], [3.979, 6.106, 20.006], [9.97, 9.7, 23.555], [3.349, 2.688, 22.056], [6.017, 2.647, 19.394], [6.76, 3.297, 15.805], [3.463, 9.694, 19.876], [9.904, 4.45, 19.431], [6.468, 0.954, 17.226], [6.01, 4.436, 23.163], [4.983, 0.896, 19.47], [8.607, 9.692, 22.075], [2.239, 7.939, 21.779], [4.513, 4.27, 19.389], [6.227, 6.163, 15.289], [8.687, 8.648, 17.471], [0.512, 5.479, 18.062], [6.989, 1.17, 13.03], [3.145, 3.245, 11.899], [5.39, 4.599, 15.733], [5.044, 0.06, 16.245], [1.632, 9.416, 15.12], [3.523, 7.642, 18.065], [6.293, 9.911, 12.564], [3.356, 1.841, 13.421], [5.427, 2.328, 12.439], [2.962, 4.348, 18.08], [1.184, 0.534, 18.45], [3.946, 1.215, 17.7], [1.415, 8.11, 16.655], [2.592, 4.958, 14.062], [7.224, 2.842, 17.73], [2.848, 8.472, 11.146], [2.74, 8.421, 13.854], [6.452, 9.201, 15.992], [0.242, 1.93, 14.78], [2.142, 0.812, 14.753], [1.762, 3.202, 14.044], [3.647, 5.694, 15.817], [4.275, 3.684, 14.47], [8.449, 8.574, 12.195]]}, "run_times": ["melt and quench of 2 cells with the learned potential PET-MAD, 64 runs (169 atoms): 3,575 to 5,745 s each on 4 vCPUs (AMD EPYC).", "r²SCAN relaxation, 128 runs (169 atoms): 101 to 1,097 s each on 16 vCPUs (AMD EPYC, Intel Xeon).", "HSE06 single point, 4 runs (169 atoms): 649 to 826 s each on 16 vCPUs (AMD EPYC, Intel Xeon)."]}